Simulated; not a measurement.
{"formula": "ZrPtSn", "space_group": "F-43m", "property": "Pockels effect", "method": {"name": "r²SCAN perturbation theory for χ⁽²⁾, the Raman tensors, the Born charges and the vibrations at Γ, in a clamped cell at 0 K and at low optical frequency", "program": "The DFT code, with our own scripts for combining those by Veithen, Gonze and Ghosez's formula", "known_error": "In our tests on three crystals whose gaps in r²SCAN are under 1.5 eV, CdSe's r was 0.9 times the measured one, GaAs's 1.4 times, and CuCl's had the wrong sign."}, "notes": ["r is in Voigt's notation, with x, y and z along a, b and c. Symmetry gives the entries that aren't listed, and all change sign in the inverted crystal.", "Each largest value is over all polarisations of the light and directions of the field. The field's sense, which isn't given, is the one that makes r positive, and its parts' signs follow that.", "A field E changes the refractive index n by −n³rE/2.", "A direction in square brackets is a lattice vector's.", "The values leave out spin–orbit coupling.", "The remaining notes are on the crystal's structure and ground state.", "In an intermetallic compound, boride, carbide or silicide of a transition metal, the gap in r²SCAN can be too wide as well as too narrow.", "With spin–orbit coupling a gap in r²SCAN is usually too narrow, so it needn't be nearer the real one than the gap without."], "values": {"largest_r_pm_per_V": 0.19, "largest_n3r_pm_per_V": 12.0, "largest_n3r_over_the_permittivity_along_the_field_pm_per_V": 0.61, "of_the_largest_r": {"light_polarised": "along [111]", "field": "along [111]", "electrons_part_pm_per_V": 1.01, "ions_part_pm_per_V": -0.82, "clamped_permittivity_along_the_field": 19.7, "vibrations_that_give_most": [{"frequency_cm-1": 191, "part_pm_per_V": -0.73, "kinetic_energy": "77% on Zr, 12% on Pt and 10% on Sn"}, {"frequency_cm-1": 165, "part_pm_per_V": -0.08, "kinetic_energy": "60% on Sn and 39% on Pt"}]}, "r_pm_per_V": {"r41": 0.17}, "electrons_parts_pm_per_V": {"r41": 0.87}, "ions_parts_pm_per_V": {"r41": -0.71}, "refractive_index": 3.949}, "structure": {"cell": {"a": 6.378}, "sites": [["Zr", "4a", 0, 0, 0], ["Pt", "4c", 0.25, 0.25, 0.25], ["Sn", "4b", 0.5, 0.5, 0.5]], "relaxed_in": "r²SCAN", "starting_structure": "a calculated one from the Materials Project"}, "ground_state": {"method": "r²SCAN", "program": "dft", "energy_above_hull_meV_per_atom": 0, "magnetic_order": "none"}, "notes_on_the_results": {"notes": ["The electrons' response keeps r²SCAN's own gap, which is about 1.2 eV on its k-mesh, though a mesh can miss the band edges. The cell is clamped, as above its acoustic resonances, so the part that a piezoelectric strain adds is left out.", "The product n³r is largest for about the same light and field as r.", "The ratio of n³r to the clamped permittivity along the field is largest for about the same light and field as r."]}, "run_times": {"this_property": ["r²SCAN DFPT Raman tensors and χ⁽²⁾ with their ground state (3 atoms, 5×5×5 k-mesh, 8×8×8 k-mesh for the density and further k-points of its own for the field's response): 17 s on 16 vCPUs (AMD EPYC).", "r²SCAN DFPT Γ-point phonons, permittivity and Born charges with their ground state (3 atoms, 6×6×6 k-mesh, further k-points of its own for the field's response): 18 s on 4 vCPUs (AMD EPYC).", "Together these used 5.7 vCPU-minutes."]}}